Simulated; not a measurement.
{"formula": "K3PaNp2O9", "space_group": "C2", "property": "electric field gradients and quadrupole couplings", "method": {"name": "r²SCAN+U (U = 1 eV on Np)", "program": "dft", "known_error": "In our tests on 74 crystals, none a known magnet or with a U, 83 quadrupole couplings lay typically 10% from the measured ones, but small ones can be far off, and in four salts with nearly degenerate d orbitals Fe's Mössbauer splittings were mostly 1.6 to 3 times too large."}, "notes": ["The gradients are for atoms at rest. Vzz is the tensor's principal value of largest size. A coupling is the size of eQVzz/h, for the isotope's tabulated quadrupole moment Q (Stone, IAEA, INDC(NDS)-0833, 2021). A site's number counts its element's sites in the structure's order.", "Spin–orbit coupling is left out, which can move the gradients at and beside Pa and Np. In our tests it moved some heavy elements' by next to nothing, and Bi's in Bi₂Se₃ by over half.", "The gradients are those of the magnetic state, whose order, uneven filling of the orbitals or slight distortion can give a site a gradient or an asymmetry that the structure's symmetry forbids. Where it makes a site's atoms differ, the largest is given. An NQR line leaves out the hyperfine field of that order, which would split it.", "The remaining notes are on the crystal's structure and ground state.", "Few compounds of Pa have been made, so a missing competing phase is likelier than usual.", "The ground state's moments on neptunium are the spins alone, without the orbital moments that spin–orbit coupling brings. The real moments on neptunium, and their order, may be quite different, or they may vanish.", "With spin–orbit coupling a gap in r²SCAN+U is usually too narrow, so it needn't be nearer the real one than the gap without.", "r²SCAN+U can choose the wrong magnetic order, or give one to a crystal that really has none."], "caution": "Some of these results are doubtful; see the notes after them.", "values": {"sites": {"K1": {"Vzz_1e21_V_per_m2": -0.162, "asymmetry": 0.78, "Vzz_axis": "towards a neighbouring O", "isotope": "39K", "quadrupole_coupling_size_MHz": 0.236, "highest_NQR_line_MHz": 0.13}, "K2": {"Vzz_1e21_V_per_m2": -0.42, "asymmetry": 0.48, "Vzz_axis": "at 16° to its shortest bond (to O)", "isotope": "39K", "quadrupole_coupling_size_MHz": 0.616, "highest_NQR_line_MHz": 0.32}, "Pa": {"Vzz_1e21_V_per_m2": null}, "Np": {"Vzz_1e21_V_per_m2": null}, "O1": {"Vzz_1e21_V_per_m2": 2.4, "asymmetry": 0.0, "isotope": "17O", "quadrupole_coupling_size_MHz": 1.48, "highest_NQR_line_MHz": 0.445}, "O2": {"Vzz_1e21_V_per_m2": -0.7, "asymmetry": 0.11, "isotope": "17O", "quadrupole_coupling_size_MHz": 0.435, "highest_NQR_line_MHz": 0.13}, "O3": {"Vzz_1e21_V_per_m2": 2.25, "asymmetry": 0.41, "isotope": "17O", "quadrupole_coupling_size_MHz": 1.39, "highest_NQR_line_MHz": 0.405}, "O4": {"Vzz_1e21_V_per_m2": 1.32, "asymmetry": 0.9, "isotope": "17O", "quadrupole_coupling_size_MHz": 0.819, "highest_NQR_line_MHz": 0.22}, "O5": {"Vzz_1e21_V_per_m2": 2.52, "asymmetry": 0.31, "isotope": "17O", "quadrupole_coupling_size_MHz": 1.56, "highest_NQR_line_MHz": 0.459}}}, "structure": {"cell": {"a": 10.59, "b": 6.119, "c": 7.45, "beta": 90.1}, "sites": [["K", "2a", 0, 0, 0], ["K", "4c", 0.1663, 0.4967, 0.6683], ["Pa", "2b", 0, 0.9955, 0.5], ["Np", "4c", 0.1664, 0.4984, 0.1652], ["O", "2a", 0, 0.5126, 0], ["O", "4c", 0.0837, 0.2343, 0.331], ["O", "4c", 0.0873, 0.7293, 0.3326], ["O", "4c", 0.1644, 0.9877, 0.6709], ["O", "4c", 0.2455, 0.2763, 0.9985]], "relaxed_in": "r²SCAN+U (U = 1 eV on Np)", "starting_structure": "a calculated one from the Alexandria database"}, "ground_state": {"method": "r²SCAN+U", "program": "dft", "energy_above_hull_meV_per_atom": 24, "magnetic_order": "antiferromagnetic"}, "notes_on_the_results": {"notes": ["In 10²¹ V/m², Vzz comes out as −6.89 (asymmetry 0.46) at Pa and −9.48 (asymmetry 0.48) at Np. That isn't given as a value, since the f shell may be partly filled, and this calculation can't be relied on for which of its orbitals are filled.", "Where the asymmetry is near 1, Vzz's sign and axis say little.", "The remaining notes are on the crystal's structure and ground state.", "The crystal's relaxation began in space group P-3m1 with 15 atoms in the primitive cell, and didn't keep that symmetry.", "The electrons with a U may settle in several states, and this is the lowest that a search found in this cell. An order of f orbitals can distort a crystal far more here than it really does."]}, "run_times": {"this_property": ["r²SCAN+U single point with electric field gradients (30 atoms, 72 k-points, spin-polarised): 3.8 min on 16 vCPUs (Intel Xeon)."]}}